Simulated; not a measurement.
{"formula": "HgCd2Te2Se", "space_group": "Cmc2_1", "property": "point defect", "of": {"defect": "Te on Se's site"}, "method": {"name": "DD-RSH-CAM supercell at one k-point, with the atoms held where r²SCAN+rVV10 left them after a search in PBEsol, and corrected for its size", "program": "VASP 6.6.1, with our DFT code for the band gap and the permittivities, and pydefect 0.10.1 for the correction"}, "notes": ["Charges from +2 to −2 were calculated, in a supercell of 48 atoms whose images lie 10.8 Å apart. There, at one mean-value k-point, away from Γ, VASP relaxed 17 defect structures with PBEsol, and then, with r²SCAN+rVV10, the best at each charge that the defect held. A relaxation stops, often at its first step in the second functional, once it is predicted to gain under 4 meV more in the first or 8 meV in the second, and that gain is counted. One that runs out of steps may have up to 50 meV left. The size correction (after Kumagai and Oba) uses a static permittivity of 12.6 to 13.7 by axis.", "An electron that might trap itself beside it wasn't sought. Only the nearest neighbours are listed, so longer bonds may be left out.", "The remaining notes are on the crystal's structure and ground state.", "Without spin–orbit coupling, a narrow gap in r²SCAN+rVV10 of a compound of Sb, Te, Hg or Tl can be too wide as well as too narrow.", "With spin–orbit coupling a gap in r²SCAN+rVV10 is usually too narrow, so it needn't be nearer the real one than the gap without."], "structure": {"cell": {"a": 13.528, "b": 7.801, "c": 7.404}, "sites": [["Hg", "4a", 0, 0.1631, 0], ["Cd", "8b", 0.158, 0.3232, 0.4751], ["Te", "8b", 0.1656, 0.3336, 0.8561], ["Se", "4a", 0, 0.1575, 0.361]], "relaxed_in": "r²SCAN+rVV10", "starting_structure": "a calculated one from the Alexandria database"}, "values": {"host_band_gap_eV": 1.35, "stable_charges": [0], "transition_levels": []}, "ground_state": {"method": "r²SCAN+rVV10", "program": "our DFT code", "energy_above_hull_meV_per_atom": 35, "magnetic_order": "none"}, "notes_on_the_results": {"notes": ["VASP then ran DD-RSH-CAM on one of the defect's structures and on the perfect cell, with the atoms held. Those are the states that were stable in r²SCAN or might become so, and the hybrid hasn't tested any other charge. The valence-band top is the perfect cell's highest level, moved by r²SCAN's step from its k-point to the true top, and the gap of 1.3 eV is DD-RSH-CAM's by our DFT code. These values leave out spin–orbit coupling, which narrows the ground state's gap by 0.19 eV. DD-RSH-CAM's share of exact exchange falls from 100% at short range to 12% at long range, which is the inverse of the crystal's electronic permittivity, and is half way between at 0.4 Å.", "The defect is neutral at every Fermi level, with no level found in the gap. No positive state was found to be stable in the gap. No negative state was found to be stable in the gap.", "Counting from the valence-band top, the study from r²SCAN+rVV10's energies, in HSE06's gap of 1.0 eV, has no level in the gap.", "At a charge of 0, it has 2 Cd at 2.78 Å and 2 Hg at 2.80 Å, where Se had 2 Cd at 2.64 Å and 2 Hg at 2.67 to 2.70 Å."], "on_the_method": {"known_error": "This sort of defect wasn't checked systematically, but donors' levels deeper than 0.1 eV were 0.4 eV from measured ones on average, and anion vacancies' 0.2 eV."}}, "run_times": {"this_property": ["Our DFT code, r²SCAN DFPT permittivity and Born charges with their ground state (12 atoms, 5×5×5 k-mesh, further k-points of its own for the field's response): 9.0 min on 4 vCPUs (Intel Xeon Platinum 8488C).", "Our DFT code, RPA@r²SCAN dielectric matrix at one q-point with its ground state (12 atoms, 2 k-points, 1,630 empty bands, 150 eV screening cutoff): 71 s on 16 vCPUs (AMD EPYC).", "Our DFT code, DD-RSH-CAM single point (12 atoms, 36 k-points): 3.7 min on 16 vCPUs (AMD EPYC).", "Our DFT code, r²SCAN single point, 2 runs (12 atoms): 14 s (3×3×3 k-mesh) and 35 s (5×5×5 k-mesh) on 4 vCPUs (AMD EPYC).", "Our DFT code, r²SCAN single point with band energies (12 atoms, 72 k-points, bands at 76 k-points): 23 s on 16 vCPUs (AMD EPYC).", "Our DFT code, r²SCAN single point with band energies (12 atoms, 72 k-points, bands at 4 k-points): 23 s on 4 vCPUs (AMD EPYC).", "Our DFT code, HSE06 single point (12 atoms, 36 k-points): 2.3 min on 16 vCPUs (AMD EPYC).", "Our DFT code, r²SCAN single point with band energies (12 atoms, 60 k-points, bands at 4 k-points): 24 s on 4 vCPUs (AMD EPYC).", "Our DFT code, r²SCAN DFPT Γ-point phonons, permittivity and Born charges with their ground state (12 atoms, 5×5×5 k-mesh, further k-points of its own for the field's response): 3.7 min on 16 vCPUs (AMD EPYC).", "pydefect, finite-size charge corrections, 14 runs: 2 s each on 4 vCPUs (AMD EPYC), summing to 28 s.", "Its runs, timed or not, include those on the perfect crystal, and the semilocal search for the defect's structures."]}}